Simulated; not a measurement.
{"formula": "C12H8FeMoN2O4", "space_group": "P2_1/m", "property": "refractive index and optical absorption", "method": {"name": "r²SCAN+rVV10 by independent particles, moved to HSE06's gap, without excitons, local fields, phonons or spin–orbit coupling", "program": "dft", "known_error": "We have no test on magnets, and in our tests on 54 other crystals with direct gaps over 1.2 eV, it missed the refractive index measured below the gap by 3% on average."}, "notes": ["HSE06 can hold up moments and open a false gap in a compound that is really a metal, as many with one d electron or a mixed valence are.", "The onsets share the error of HSE06's gap. In our tests on 44 magnetic insulators of 3d metals, HSE06 missed the measured gap, mostly an edge of absorption, by 0.7 eV on average, and was usually too wide.", "The remaining notes are on the crystal's structure and ground state.", "Without a U, the gap in r²SCAN+rVV10 of a compound with moments on an open d shell can be several times too narrow.", "r²SCAN+rVV10 can choose the wrong magnetic order, or give one to a crystal that really has none."], "caution": "Some of these results are doubtful; see the notes after them.", "structure": {"cell": {"a": 8.791, "b": 6.303, "c": 10.484, "beta": 100.61}, "sites": [["N", "2e", 0.0682, 0.25, 0.3885], ["N", "2e", 0.1436, 0.25, 0.1556], ["H", "2e", 0.1225, 0.25, 0.8341], ["H", "2e", 0.1308, 0.25, 0.5874], ["H", "2e", 0.3087, 0.25, 0.0387], ["H", "2e", 0.5566, 0.25, 0.1925], ["H", "2e", 0.6261, 0.25, 0.9759], ["H", "2e", 0.6403, 0.25, 0.4366], ["H", "2e", 0.8356, 0.25, 0.8389], ["H", "2e", 0.8593, 0.25, 0.6262], ["Fe", "2e", 0.2885, 0.25, 0.34], ["Mo", "2e", 0.4975, 0.25, 0.6831], ["C", "2e", -0.0096, 0.25, 0.1597], ["C", "2e", 0.0332, 0.25, 0.5071], ["C", "2e", 0.0782, 0.25, 0.924], ["C", "2e", 0.1856, 0.25, 0.0402], ["C", "2e", 0.6768, 0.25, 0.1818], ["C", "2e", 0.7158, 0.25, 0.0622], ["C", "2e", 0.7598, 0.25, 0.4231], ["C", "2e", 0.7926, 0.25, 0.2969], ["C", "2e", 0.874, 0.25, 0.0477], ["C", "2e", 0.881, 0.25, 0.5278], ["C", "2e", 0.9222, 0.25, 0.9272], ["C", "2e", 0.9499, 0.25, 0.2847], ["O", "2e", 0.3747, 0.25, 0.7929], ["O", "2e", 0.3854, 0.25, 0.5227], ["O", "4f", 0.3837, 0.5169, 0.2946]], "relaxed_in": "r²SCAN+rVV10", "starting_structure": "a measured one from the Crystallography Open Database"}, "values": {"refractive_index_at_long_wavelengths": 2.16, "electronic_permittivity": 4.66, "refractive_index_at_589_nm": 1.94, "refractive_index_at_589_nm_by_polarisation": {"nearly perpendicular to the bc plane": 1.45, "along b": 2.03, "at 8° from c": 2.27}, "birefringence_at_long_wavelengths": 0.451, "birefringence_at_589_nm": 0.817, "abbe_number": null, "onset_of_direct_absorption_at_1_per_μm_eV": 1.64, "onset_above_band_gap_eV": 0.04, "onset_of_direct_absorption_at_10_per_μm_eV": 1.73, "direct_absorption_at_589_nm_per_μm": 15, "efficiency_of_an_ideal_solar_cell_0.5_μm_thick_by_direct_absorption_percent": 27.8}, "ground_state": {"method": "r²SCAN+rVV10", "program": "dft", "energy_above_hull_meV_per_atom": 173, "magnetic_order": "ferromagnetic", "kind_of_order_is_decided_in_this_method": false}, "notes_on_the_results": {"notes": ["Every transition is moved up by 1.02 eV, which makes the least direct gap 1.64 eV, as in HSE06. The band gap in HSE06 is 1.60 eV, and without phonons nothing is absorbed between the two.", "The transition across r²SCAN+rVV10's least direct gap, at Γ, is weak: its Kane energy 2|p|²/m is 0.11 eV, as a mean over polarisations. The first transition at that point whose mean Kane energy is 1 eV or more lies 2.41 eV higher. But absorption is strong just above that gap, so the transition across the least direct gap doesn't describe the edge.", "Some polarisation reaches 1 per μm at 1.64 eV, and at 1.78 eV all of them do, a spread of 0.14 eV. The first polarisation lies along a and the last at 11° from c, 67° apart.", "Up to 9 eV, the mean ε₂, smoothed, has 6 peaks, of which the lowest in energy and the most prominent are 3.2 at 1.8 eV, 5.7 at 5.1 eV, 3.8 at 5.9 eV and 2.6 at 7.7 eV.", "Light of 589 nm lies above the direct gap, so the index there is the real part of a complex one, which we haven't tested and which can change fast with the wavelength. The mean index doesn't rise from 656 nm to 486, where it is 2.13 and 1.91, so it has no Abbe number.", "Sunlight (AM1.5G) offers 25.6 mA/cm² above the band gap of 1.60 eV, of which a film 500 nm thick on a mirror, with no reflection at its front, absorbs 23.3. With only the radiative loss of a perfect absorber with that gap, a film's efficiency would be 27.8%. That is as uncertain as the absorption near the edge.", "The shift exceeds the gap that it corrects, so the strength of the absorption near the edge is uncertain. Where that absorption is strong, the index is uncertain too, even at long wavelengths. In a magnet one shift for all transitions is crude, and those within an ion's own shell, which colour many such crystals, are missing. Local fields would lower the index and the absorption most for light polarised perpendicular to its chains.", "The remaining notes are on the crystal's structure and ground state.", "The crystal's relaxation moved far from the starting structure.", "Its volume ends 6% smaller than in the measured structure from which it began. The calculation leaves out thermal and zero-point expansion.", "The magnetic order is undecided, since the lowest states are too close to rank with confidence."]}, "run_times": {"this_property": ["HSE06 single point with band energies (56 atoms, 18 k-points, bands at 6 k-points, spin-polarised): 92 s on 32 vCPUs (AMD EPYC).", "r²SCAN+rVV10 single point with independent-particle optics, 2 runs (56 atoms, 72 k-points, spin-polarised): 2.0 min (1 k-point for the optics, 88 empty bands) and 40 min (157 empty bands) on 16 vCPUs (AMD EPYC).", "Together these used 12 vCPU-hours."]}}